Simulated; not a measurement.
{"formula": "CaMgMnF6", "space_group": "P-31c", "property": "effective masses", "method": {"name": "r²SCAN+U without spin–orbit coupling or phonons, as the bare bands' conductivity masses, averaged over each edge's carriers at 300 K", "program": "The DFT code and BoltzTraP2 26.3.1"}, "notes": ["A carrier's mass is the harmonic mean over directions.", "The distance to the next band is the least at one k-point, among the states within 0.1 eV of the edge.", "The moments are held in their order, which a real crystal may have lost at 300 K. Another order, even of nearly the same energy, can halve or double a heavy mass.", "Values are capped at 50 mₑ. A heavier mass is only rough, and the interpolation's noise can make it far too light.", "These masses can depend strongly on the U, and with the same U two codes differed by a quarter in one of our tests. Real carriers in such a crystal may hop as small polarons, which are left out.", "The remaining notes are on the crystal's structure and ground state.", "In our tests on five chlorides and bromides, the gap in r²SCAN with a U was up to 1.5 eV too narrow. We have tested no fluoride, whose gap may be several eV too narrow.", "r²SCAN+U can choose the wrong magnetic order, or give one to a crystal that really has none."], "caution": "Some of these results are doubtful; see the notes after them.", "structure": {"cell": {"a": 5.465, "c": 8.875}, "sites": [["Ca", "2c", "1/3", "2/3", 0.25], ["Mg", "2d", "2/3", "1/3", 0.25], ["Mn", "2b", 0, 0, 0], ["F", "12i", 0.0364, 0.3509, 0.6285]], "relaxed_in": "r²SCAN+U (U = 1.7 eV on Mn)", "starting_structure": "a calculated one from the Alexandria database"}, "values": {"electron_mass_mₑ": 0.58, "electron_masses_by_direction_mₑ": {"in the ab plane": 0.57, "along c": 0.6}, "electron_density_of_states_mass_mₑ": 0.57, "effective_density_of_conduction_states_at_300_K_per_cm3": 1.1e+19, "conduction_bottom_at": "Γ", "distance_to_the_next_conduction_band_of_its_spin_eV": 1.06, "hole_mass_mₑ": "over 50", "hole_masses_by_direction_mₑ": {"in the ab plane": "over 50", "along c": "over 50"}, "hole_density_of_states_mass_mₑ": "over 50", "valence_top_at": "L", "distance_to_the_next_valence_band_of_its_spin_eV": 0.0}, "ground_state": {"method": "r²SCAN+U", "program": "dft", "energy_above_hull_meV_per_atom": 75, "magnetic_order": "antiferromagnetic", "kind_of_order_is_decided_in_this_method": false}, "notes_on_the_results": {"notes": ["The valence band comes within 0.02 eV of its top at Γ too.", "Holes, whose edge lies at L: 310 mₑ in the ab plane and 1700 along c, with a harmonic mean of 430. Their band comes within 0.02 eV of that edge at Γ, where the gap counts as direct. Their density-of-states mass, with all bands and valleys, is 54 mₑ. At the edge's own wavevector, the next band of its spin lies 0.04 eV lower. Among the states within 0.1 eV of the edge, that vertical distance falls to zero.", "The remaining notes are on the crystal's structure and ground state.", "The magnetic order is undecided, since the lowest states are too close to rank with confidence.", "The gap depends on the order: in r²SCAN+U and on the same k-points, another state, with a net moment of 5.0 μB per formula unit, has a gap that is 0.34 eV narrower."], "on_the_method": {"known_error": "We have no test on magnets or on bands as narrow as its holes', whose masses depend strongly on the functional and the U, and whose real carriers often hop as small polarons."}}, "run_times": {"this_property": ["r²SCAN+U single point with band energies, 5 runs (18 atoms, 245 k-points, spin-polarised): from 18 s (bands at 56 k-points) to 44 s (bands at 320 k-points) on 16 vCPUs (AMD EPYC), summing to 2.4 min.", "BoltzTraP2, band interpolation and Boltzmann transport (18 atoms, 6 bands, 161 irreducible k-points): 6 s on 4 vCPUs (Intel Xeon).", "Together these used 38 vCPU-minutes."]}}